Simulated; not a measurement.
{"formula": "K2ReN3", "space_group": "Cmcm", "property": "electric field gradients and quadrupole couplings", "method": {"name": "r²SCAN", "program": "dft", "known_error": "In our tests on 74 crystals, 83 quadrupole couplings of various elements lay typically 10% from the measured ones, and within 25% four times in five, though small ones can be far off."}, "notes": ["The gradients are for atoms at rest. Vzz is the tensor's principal value of largest size. A coupling is the size of eQVzz/h, for the isotope's tabulated quadrupole moment Q (Stone, IAEA, INDC(NDS)-0833, 2021). A site's number counts its element's sites in the structure's order. The gradients are calculated with harder PAW data than usual, which can change the gradients at elements other than Re by about a tenth.", "Spin–orbit coupling is left out, which can move the gradients at and beside Re. In our tests it moved some heavy elements' by next to nothing, and Bi's in Bi₂Se₃ by over half."], "caution": "Some of these results are doubtful; see the notes after them.", "structure": {"cell": {"a": 11.856, "b": 6.852, "c": 6.022}, "sites": [["K", "8g", 0.1533, 0.2965, 0.25], ["Re", "4c", 0, 0.8384, 0.25], ["N", "4a", 0, 0, 0], ["N", "8g", 0.1212, 0.6917, 0.25]], "relaxed_in": "r²SCAN", "starting_structure": "a calculated one from the Alexandria database"}, "values": {"sites": {"K": {"Vzz_1e21_V_per_m2": -1.13, "asymmetry": 0.6, "isotope": "39K", "quadrupole_coupling_size_MHz": 1.65, "highest_NQR_line_MHz": 0.871}, "Re": {"Vzz_1e21_V_per_m2": 9.19, "asymmetry": 0.89, "Vzz_axis": "along b", "isotope": "187Re", "quadrupole_coupling_size_MHz": 431, "highest_NQR_line_MHz": 116}, "N1": {"Vzz_1e21_V_per_m2": -3.58, "asymmetry": 0.87, "isotope": "14N", "quadrupole_coupling_size_MHz": 1.77, "highest_NQR_line_MHz": 1.71}, "N2": {"Vzz_1e21_V_per_m2": 3.81, "asymmetry": 0.94, "isotope": "14N", "quadrupole_coupling_size_MHz": 1.88, "highest_NQR_line_MHz": 1.85}}}, "ground_state": {"method": "r²SCAN", "program": "dft", "energy_above_hull_meV_per_atom": 48, "magnetic_order": "none"}, "notes_on_the_results": {"notes": ["By Löwdin's projections, Re's d orbitals hold 5.10 electrons, and dxy + dx²−y² − (dxz + dyz)/2 − dz² is +0.01, with z along the axis of Vzz. These counts move charge from anions to cations, so they compare only between sites with like neighbours, and to about 0.03 electron. A positive imbalance makes Vzz more positive, but uneven p orbitals, which aren't counted, often outweigh it.", "Where the asymmetry is near 1, Vzz's sign and axis say little.", "The remaining notes are on the crystal's structure and ground state.", "The crystal's relaxation began in space group Cmc2_1 with 12 atoms in the primitive cell, and ended within 0.03 Å of the higher symmetry of space group Cmcm.", "The crystal lies 48 meV per atom above another structure of this formula, one built by analogy with a form of Ba₂ReN₃, in space group Cmce.", "At its size, the gap in r²SCAN is typically 20 to 40% too narrow, by our tests, and can be under half the real one."]}, "run_times": {"this_property": ["r²SCAN single point with electric field gradients (12 atoms, 160 k-points, 800 eV cutoff): 30 s on 4 vCPUs (AMD EPYC).", "r²SCAN single point (12 atoms, 160 k-points): 15 s on 4 vCPUs (AMD EPYC).", "Together these used 3.0 vCPU-minutes."]}}